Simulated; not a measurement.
{"formula": "MgCd3S4", "space_group": "P-43m", "property": "large polarons", "method": {"name": "r²SCAN+rVV10, by Fröhlich's model and Feynman's solution of it, from the band masses, the Born charges and the vibrations at Γ, with the response to a field in r²SCAN", "program": "dft", "known_error": "In our tests on six simple semiconductors and halides, the electrons' coupling lay within 20% of the value that follows from measurements in five (listed by Devreese, arXiv:cond-mat/0004497) and was half of it in CuCl (whose measured phonon we took from memory), and holes, edges of d or f bands and compounds of Pb, Bi or Po weren't tested."}, "notes": ["Masses are in electron masses, at the polar phonons' energy from each band edge, and α is the Fröhlich coupling. The model leaves out short-range forces, which can trap a carrier whatever its α.", "The remaining notes are on the crystal's structure and ground state.", "The gap in r²SCAN+rVV10 is typically 20 to 30% too narrow, by our tests."], "structure": {"cell": {"a": 5.798}, "sites": [["Mg", "1a", 0, 0, 0], ["Cd", "3c", 0, 0.5, 0.5], ["S", "4e", 0.2435, 0.2435, 0.2435]], "relaxed_in": "r²SCAN+rVV10", "starting_structure": "a calculated one from the Alexandria database"}, "values": {"electron_frohlich_coupling": 0.664, "electron_polaron_binding_meV": 26, "electron_polaron_mass_m_e": 0.22, "hole_frohlich_coupling": 1.52, "hole_polaron_binding_meV": 60, "hole_polaron_mass_m_e": 1.5, "mean_longitudinal_polar_phonon_meV": 38}, "ground_state": {"method": "r²SCAN+rVV10", "program": "dft", "energy_above_hull_meV_per_atom": 17, "magnetic_order": "none"}, "notes_on_the_results": {"notes": ["ε∞ is 4.95 and ε₀ is 8.09, and 1/ε∞ − 1/ε₀, as a mean over directions, is 0.0785. The longitudinal polar modes that screen most lie between 35 and 46 meV.", "Electrons, at Γ: the conductivity mass is 0.20, and α uses ⟨√m⟩² = 0.20. Summed over the polar modes, α is 0.66, and with a mean phonon of 38 meV the length √(ħ/2mω) is 22.4 Å. The polaron is bound by 25.7 meV, and its mass is 0.22.", "Holes, at Γ: the conductivity mass is 1.1, and α uses ⟨√m⟩² = 1.0, over 3 bands. Summed over the polar modes, α is 1.52, and with a mean phonon of 38 meV the length √(ħ/2mω) is 9.8 Å. The polaron is bound by 59.5 meV, and its mass is 1.5. The bands' mixing, which is left out, would make the polaron heavier. By direction and band, the masses run from about 0.18 to 4.3 or more, so one mass stands for them only roughly."]}, "run_times": {"this_property": ["r²SCAN+rVV10 finite-difference Γ-point phonons with their ground state (8 atoms, 5×5×5 k-mesh): 48 s on 16 vCPUs (AMD EPYC).", "r²SCAN DFPT permittivity and Born charges with their ground state (8 atoms, 5×5×5 k-mesh, 6×6×6 k-mesh for the field's response in a reduced basis): 1.7 min on 4 vCPUs (AMD EPYC).", "r²SCAN+rVV10 single point with band energies (8 atoms, 54 k-points, bands at 49 k-points): 14 s on 4 vCPUs (AMD EPYC).", "Together these used 20 vCPU-minutes."]}}